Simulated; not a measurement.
{"formula": "Ra3Fe2O6", "space_group": "I4/mmm", "property": "relaxed structure and formation energy", "method": {"name": "r²SCAN+U (U = 2.5 eV on Fe)", "program": "dft", "known_error": "On oxides and halides with a U in our tests, it missed measured formation enthalpies by 0.03 eV per atom and volumes by 1% on average."}, "notes": ["DFT took every step of the relaxation. No distortion of lower symmetry was looked for, except any that an order of spins or orbitals brings, so the crystal may be unstable against one.", "The values with spin–orbit coupling rest on a further run, with no atom moved and the spins started along c. All the others leave it out.", "The hull is built from a list of measured and predicted phases of these elements, in the same method. Most of those were relaxed by a learned potential and then loosely by DFT, which in a few left the potential's cell as it was.", "The energies of the metals with a U, and of O₂, F₂ and Cl₂, each have a shift that is fitted to measured formation enthalpies.", "A label such as Ra1 counts that element's sites, in the structure's order.", "The formation energy is relative to bcc Ra, Fe's fitted energy and O₂'s fitted energy.", "Our list of phases has no other structure of this formula, so none was compared.", "Nearly all the compounds of Ra from which the hull is built are copies of like elements' compounds, so a missing competing phase is likelier than usual.", "Radium has no stable isotope, so this crystal is radioactive.", "Its gap is called direct or indirect in the zone of the magnetic cell, which is twice as large as the crystal's primitive cell and folds its bands.", "In our tests on oxides, the gap in r²SCAN with a U missed measured ones by 0.5 eV on average, and was about as often too wide as too narrow.", "r²SCAN+U can choose the wrong magnetic order, or give one to a crystal that really has none."], "structure": {"cell": {"a": 4.061, "c": 22.281}, "sites": [["Ra", "2a", 0, 0, 0], ["Ra", "4e", 0, 0, 0.1809], ["Fe", "4e", 0, 0, 0.3962], ["O", "4e", 0, 0, 0.3116], ["O", "8g", 0, 0.5, 0.0881]], "relaxed_in": "r²SCAN+U (U = 2.5 eV on Fe)", "before_relaxation": {"source": "a guess, made by putting other elements into another crystal's structure, with its cell estimated from like compounds, by learned potentials and a fit to DFT's volumes", "space_group": "I4/mmm", "cell": {"a": 4.094, "c": 22.107}, "sites": [["Ra", "2a", 0, 0, 0], ["Ra", "4e", 0, 0, 0.1805], ["Fe", "4e", 0, 0, 0.3958], ["O", "4e", 0, 0, 0.3079], ["O", "8g", 0, 0.5, 0.0876]]}}, "values": {"formation_energy_eV_per_atom": -2.323, "energy_above_hull_meV_per_atom": 0, "band_gap_eV": 2.03, "gap_is_direct": true, "least_direct_gap_eV": 2.03, "density_g_per_cm3": 8.01, "volume_Å3_per_atom": 16.7, "magnetic_order": "antiferromagnetic", "kind_of_order_is_decided_in_this_method": true, "net_moment_μB_per_formula_unit": 0.0, "formation_energy_with_spin_orbit_eV_per_atom": -2.324, "band_gap_with_spin_orbit_eV": 2.04, "dimensions_of_bonding": 3, "is_polar": false, "nearest_neighbours_Å": {"Fe–O": 1.88, "Ra–O": 2.82}, "neighbours": {"Ra1": "8 O at 2.82 Å [distorted RaO₈ cube]", "Ra2": "9 O (4 at 2.88, 4 at 2.90 and 1 at 2.91 Å)", "Fe": "5 O (1 at 1.88 and 4 at 2.06 Å) [FeO₅ square pyramid]", "O1": "1 Fe at 1.88 Å and 5 Ra (4 at 2.88 and 1 at 2.91 Å)", "O2": "2 Fe at 2.06 Å (160° apart) and 4 Ra (2 at 2.82 and 2 at 2.90 Å)"}, "shortest_distances_of_other_pairs_Å": {"Ra–Fe": 3.35}, "lowest_mixture_of_other_formulas": [{"formula": "Ra2Fe2O5", "space_group": "Imma", "share_of_atoms": 0.818, "formation_energy_eV_per_atom": -2.23, "structure_is_by_analogy": true}, {"formula": "RaO", "space_group": "Fm-3m", "share_of_atoms": 0.182, "formation_energy_eV_per_atom": -2.601, "structure_is_by_analogy": true}], "energy_above_that_mixture_meV_per_atom": -25}, "notes_on_the_results": {"notes": ["Through its 8 O, Ra1 shares faces with 2 Ra, edges with 4 Ra and 8 Fe, and corners with 8 Ra. Through its 9 O, Ra2 shares faces with 5 Ra and 4 Fe, edges with 4 Ra, and corners with 8 Ra and 1 Fe. Through its 5 O, Fe shares faces with 4 Ra, edges with 4 Ra, and corners with 1 Ra and 4 Fe (Fe–O–Fe 160°).", "The relaxed crystal is itself among the listed phases, one built by analogy with a form of Sr₃Fe₂O₆.", "Occupations of the d shells' natural orbitals, out of 1 for each spin, with U = 2.5 eV on Fe: Fe, majority 1.00 × 3, 0.99 × 2 and minority 0.27, 0.26, 0.15 × 2, 0.11."]}, "run_times": {"relaxation_and_ground_state": ["r²SCAN+U single point, 11 runs: from 14 s (11 atoms, 72 k-points, light settings) to 1.8 min (22 atoms, 36 k-points, spin-polarised, light settings) on 4 vCPUs (Intel Xeon), summing to 12 min.", "r²SCAN+U single point, 3 runs (22 atoms, spin-polarised): from 13 s (36 k-points, light settings) to 56 s (100 k-points) on 16 vCPUs (Intel Xeon), summing to 89 s.", "r²SCAN+U relaxation, 2 runs (spin-polarised): 73 s (11 atoms, 100 k-points, 9 steps) and 87 s (22 atoms, 32 k-points, 7 steps) on 16 vCPUs (Intel Xeon).", "r²SCAN+U single point with band energies, 5 runs (22 atoms, spin-polarised): from 21 s (100 k-points, bands at 16 k-points) to 65 s (100 k-points, bands at 49 k-points) on 16 vCPUs, summing to 3.4 min.", "r²SCAN+U+SOC single point with band energies (22 atoms, 24 k-points, bands at 11 k-points): 3.5 min on 16 vCPUs (Intel Xeon).", "Together these used 3.7 vCPU-hours."]}}